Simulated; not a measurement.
{"formula": "Ba3Fe2O8", "space_group": "C2/m", "property": "a calculation that gave no result", "of": {"calculation": "a search for hops in a learned potential", "settings": {"ion": "O", "by": "vacancy"}}, "method": {"name": "a search for hops in a learned potential, for the crystal as relaxed in r²SCAN+U (U = 2.5 eV on Fe)", "program": "UPET 0.3.1, and the DFT code"}, "notes": ["The remaining notes are on the crystal's structure and ground state.", "In our tests on oxides, the gap in r²SCAN with a U missed measured ones by 0.5 eV on average, and was about as often too wide as too narrow.", "r²SCAN+U can choose the wrong magnetic order, or give one to a crystal that really has none.", "With a U, an order of the d orbitals can distort a crystal far more than it really does."], "structure": {"cell": {"a": 9.848, "b": 5.722, "c": 7.851, "beta": 113.52}, "sites": [["Ba", "2a", 0, 0, 0], ["Ba", "4i", 0.2068, 0, 0.6219], ["Fe", "4i", 0.4074, 0, 0.2189], ["O", "4i", 0.2673, 0, 0.295], ["O", "4i", 0.3089, 0, 0.9842], ["O", "8j", 0.0257, 0.2681, 0.3084]], "relaxed_in": "r²SCAN+U (U = 2.5 eV on Fe)", "starting_structure": "a guess, made by putting other elements into another crystal's structure, and relaxing or resizing it with learned potentials"}, "ground_state": {"method": "r²SCAN+U", "program": "dft", "energy_above_hull_meV_per_atom": 106, "magnetic_order": "antiferromagnetic"}, "notes_on_the_results": {"notes": ["No barrier is given for O by vacancies, since the search in the learned potential failed to reach the saddle of a hop that may decide the barrier. So DFT had no sound path to calculate. The search ran in the learned potential PET-OMat, in a supercell of 52 atoms that repeats every 9.7 Å, with the crystal's lattice held. The vacancy and its saddles were then relaxed again in a cell of 312 atoms (15.9 Å), whose energies are given. The potential has no notion of charge. In PET-OMat the perfect supercell is slightly unstable: relaxed from small random shifts, its atoms end up to 0.25 Å from their sites, and its energy falls by 1.0 meV per atom, or 0.05 eV in all. The hops are those of the distorted supercell, with one of each kind standing for the rest. The vacancy can rest in several forms. The lowest turned up only along one of the paths, and is spread out, with 2 O atoms off their sites in place of 3, whose sites span 9.06 Å (1 atom of Fe has moved 1.9 Å). Another, which is 0.72 eV higher, is split, with one O between two empty sites, O2 and O2, that lie 3.67 Å apart (that O has 2 Fe at 1.98 Å and 4 Ba at 2.94 to 3.26 Å). Another, which is 0.01 eV higher, is split, with one O between two empty sites, O2 and O2, that lie 3.13 Å apart (that O has 1 Fe at 1.76 Å, and 1 atom of Fe has moved 1.4 Å). Another, which is 0.01 eV higher, is at O2 (1 atom of Fe has moved 1.4 Å). Another, which is 1.36 eV higher, is at O3. Energies are counted from the vacancy's lowest form. The vacancy's lowest hops are one from the split form on O2/O2 to the split form on O2/O2, in which 2 atoms move together, by 0.89 and 0.89 Å, with its saddle at 0.53 eV in the smaller cell; one from the split form on O2/O2 to the split form on O2/O2, in which 3 atoms move, but not in step, by 3.13, 2.24 and 1.63 Å, at 0.72 eV in the smaller cell; one from the split form on O2/O2 to O1, in which 2 atoms move together, by 2.63 and 2.24 Å, at 0.87 eV in the smaller cell; one from the split form on O2/O2 to O3, in which 2 atoms move together, by 2.91 and 0.89 Å, at 0.90 eV in the smaller cell; one from O2 to O3, of 2.91 Å, at 0.91 eV in the smaller cell. A saddle that is given only for the smaller cell couldn't be followed into the larger. Of 40 candidate hops, 16 were followed to a saddle. The search dropped 2 of the 40 beforehand, for lying over about 8 eV halfway or for sliding to another resting place. As the potential relaxes them, without DFT, the hops that it followed to a saddle cross the crystal along b at 0.72 eV, which is at best an upper limit. That figure doesn't count as a value. Halfway along, and roughly relaxed by the potential in the smaller cell, 2 hops whose saddles weren't reached lie at 0.43 eV and 0.48 eV. The search broke down there, so that is no result. Every barrier, place, length and energy here, but the perfect crystal's, comes from structures that the learned potential relaxed and DFT didn't. Fixed settings of the search for hops, unless a run says otherwise: BFGS relaxes the defect's forms to 0.015 eV/Å or for 150 steps, whichever comes first. Each hop is first relaxed halfway along, in up to 5 of the roomiest ways past the atoms in between. Only hops that may bear on a barrier, and a few more, get a band, by one of those ways. Another way gets one only if its middle lies below that band's top, so a lower way can be missed. A band starts with 5 to 9 images between its ends, and has springs of 1 eV/Å² and the improved tangent. FIRE moves it to 0.3 eV/Å or for 25 steps, and then, with its top image climbing and looser limits for the others, to 0.04 eV/Å or for 80 steps. A band that passes a resting place is split there. A top image that hasn't settled is then moved on its own, by BFGS. A hop is given up if its ends relax to other places, if over 0.12 eV/Å is left on its top image, or if an atom jumps over 2.2 Å between images. In a larger cell BFGS relaxes each form and saddle to 0.01 eV/Å or for 110 steps, with a saddle kept from moving along its unstable mode, or along its band if none is found. It counts as lost there if its fastest atom's distance to one of its 4 nearest neighbours changes by over 0.3 Å. Any band still running 120 minutes into the search is stopped, and so is any relaxation at 180 minutes. Fixed settings of the denser bands in PET-OMat: up to 12 hops that still have no saddle, and may decide the easiest path or the barrier that was asked for, get such bands from two starts, and keep the lower. Those have 7 to 35 images between their ends, whatever number the run has set, and springs of 5 eV/Å². FIRE moves them whole for up to 250 steps, and only then do their top images climb, by BFGS. They are given up 220 minutes into the search, and in this potential the search's other two limits on time are 180 minutes longer than usual. Within one search, any second potential only recalculates the energies, with no atom moved, and its figures aren't given here.", "The remaining notes are on the crystal's structure and ground state.", "The crystal's relaxation began in space group R-3m with 13 atoms in the primitive cell, and didn't keep that symmetry."]}, "run_times": {"this_calculation": ["The learned potential PET-OMat, relaxations and nudged elastic bands for a vacancy's hops, then single points of the smaller cell in MACE-MPA-0 (51 atoms, at least 16 paths, minima and saddles relaxed again with 311 atoms): 32 min on 16 vCPUs (Intel Xeon)."]}}